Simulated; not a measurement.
{"property": "hyperfine couplings of a paramagnetic defect, as ESR and ENDOR would see them", "host": "wurtzite AlN", "formula": "AlN", "defect": "Ca on a site of Al next to O on a site of N", "symbol": "Ca_Al–O_N", "charge": 1, "spin_S": "1/2", "method": "Every coupling is calculated by DFT, and not measured, in the plane-wave PAW program VASP 6.6.1 (a patched build), with the tensors as in Szász, Hornos, Marsman and Gali (Phys. Rev. B 88, 075202). Each is under its method's name: the screened hybrid HSE06; DD-PBE0, an unscreened hybrid with a share of 1/ε∞ = 0.236 of exact exchange (with ε∞ from r²SCAN in our DFT code); the meta-GGA r²SCAN; or the GGA PBEsol. With less exact exchange a trapped carrier tends to spread further. The cell has 160 sites, on r²SCAN's lattice from our DFT code, with the Γ point alone, a cutoff of 400 eV and the PAW files Al_GW, Ca_sv_GW, N and O. The starting structure and the spin came from an earlier search over sites, shapes and spins, in r²SCAN and HSE06 in our DFT code. HSE06 relaxed it at that spin, aiming at forces under 0.05 eV/Å. Each method was then made self-consistent at that one structure and spin, from HSE06's orbitals. To show the one k-point's error, which is probably smaller in the hybrids, PBEsol was also run on a 2×2×2 Monkhorst–Pack mesh. The contact term includes VASP's perturbative term for the core's polarisation at N and O, which VASP finds with a GGA's potential in every method. It leaves out the frozen core's polarisation at Al and Ca. The calculation is scalar-relativistic, with no spin–orbit coupling, and so has no g shift and no orbital term. It has no vibrations either. Nuclear spins, moments and abundances are from EasySpin's table, after Stone (IAEA INDC(NDS)-0658 and 0650).", "lab_check": "For nuclei other than transition-metal guests' own, the method passed its check against 73 measured couplings of 45 centres: HSE06's median error in a coupling's size was 7%, with 65 within 30%. DD-PBE0's was 7%, r²SCAN's 10% and PBEsol's 19%. HSE06's median error in 16 measured quadrupole couplings' sizes was 8%, and 58 of 71 centres had the point group of their source's model. Signs weren't checked, and many of the measured values were read from abstracts or from others' tables. Another 8 measured centres have no finished calculation.", "known_error": "In tests in HSE06 on a few centres, the largest coupling of the atom with the most spin changed by up to 7% in a cell twice as large (5 centres, in SiC, AlN, Si₃N₄ and HfO₂), by up to 3% with a higher cutoff and finer grids (9 centres), and by under 1% when relaxed further (10). In the first two of those tests, weaker couplings changed by up to 11% and 6%. All of those were at the Γ point. For five more centres in smaller cells of InGaZnO₄, In₂O₃ and ZnO, three of them at a mean-value point, the higher cutoff and finer grids changed none by over 4%. In narrower gaps the spin reaches further, and the errors are larger: for Se⁺ in Si, in PBEsol, 512 sites on a mesh changed the nearest Si's coupling by about 20%, and a weaker one by over a factor of two. Each PAW file was tested on a few small radicals or free ions, against all-electron X2C in PySCF in the same functional, with the coupling's operator by our own code. Each isotope below has VASP's error in a for the worst test with s-like spin, and for the worst with pure p or d spin, whose a comes from polarisation alone, where there was such a test. Those errors are percentages of the all-electron HSE06 value, and a positive one lies on the side away from zero. With p or d spin, much of r²SCAN's and PBEsol's difference from HSE06 in a is this error in the core's treatment, so b and the atoms' spins compare the functionals more fairly. The field gradients weren't tested in that way. Quadrupole couplings of B, Zn, Ga, Ge and In may be somewhat off. Searching 61 defects again, with three times the random moves, found a lower state at 7 of their 183 stable charges (4%).", "definitions": "Couplings are for H = S·A·I, with the state's whole spin S, and include the sign of the isotope's magnetic moment. The isotropic part a is the contact term. The axial part b is half of the dipolar principal value of largest size, so an axial tensor has a + 2b along its axis and a − b across it. At g = 2, 28.0 MHz splits a line by 1 mT. Vzz is the electric field gradient's principal value of largest size, and η is |Vxx − Vyy|/|Vzz|. In the methods other than HSE06, b and Vzz are from the principal values whose axes lie nearest to HSE06's. An atom's spin is the net spin, in electrons, of all the space that is nearer to it than to any other atom, so a vacancy's is shared among its neighbours. The parts by angular momentum are those within its PAW sphere, which misses much of a diffuse orbital and can take in some of a neighbour's. Places are in Å from the defect's middle. They and the axes are in the Cartesian frame of the primitive cell below. A small v is a vacancy.", "notes": ["The quadrupole coupling of Al may be somewhat too small, through its PAW file."], "structure_in_HSE06": {"in_words": "One O lies 0.34 Å from a 4-fold site of N, with 3 Al at 1.87 to 1.89 Å and 1 Ca at 2.20 Å. One Ca lies on a 4-fold site of Al, with 4 N at 2.16 to 2.86 Å and 1 O at 2.20 Å. Those two atoms are 2.20 Å apart.", "atoms_as_element_x_y_z_spin": ["O 0.90 -0.57 -0.30 0.00", "Ca -0.90 0.57 0.30 0.05", "Al 2.27 0.47 0.42 0.00", "Al 0.67 -2.29 0.41 0.00", "Al 0.69 -0.45 -2.18 0.00", "N -2.68 -0.52 -0.25 0.01", "N -0.93 0.50 2.52 0.01", "N -0.94 2.70 -0.32 0.76"]}, "spin_on_all_atoms_by_element": {"HSE06": {"Al": 0.0, "Ca": 0.05, "N": 0.95, "O": 0.0}, "DD-PBE0": {"Al": 0.0, "Ca": 0.05, "N": 0.95, "O": 0.0}, "r²SCAN": {"Al": 0.0, "Ca": 0.05, "N": 0.95, "O": 0.0}, "PBEsol": {"Al": 0.02, "Ca": 0.05, "N": 0.94, "O": 0.0}, "PBEsol on the mesh": {"Al": 0.02, "Ca": 0.05, "N": 0.94, "O": 0.0}}, "isotopes": {"⁴³Ca": {"I": "7/2", "γ/2π_MHz/T": -2.869, "Q_barn": -0.0408, "natural_abundance_percent": 0.135, "tests_on_radicals": {"with s-like spin": {"all_electron_a_in_HSE06_MHz": -299, "VASP's_error_percent": {"HSE06": 2, "r²SCAN": 3, "PBEsol": 3}}, "VASP's_error_in_b_in_HSE06_percent": -3}}, "¹⁷O": {"I": "5/2", "γ/2π_MHz/T": -5.774, "Q_barn": -0.0256, "natural_abundance_percent": 0.038, "tests_on_radicals": {"with s-like spin": {"all_electron_a_in_HSE06_MHz": -275, "VASP's_error_percent": {"HSE06": 3, "r²SCAN": 15, "PBEsol": 6}}, "with pure p spin": {"all_electron_a_in_HSE06_MHz": -58.8, "VASP's_error_percent": {"HSE06": 5, "r²SCAN": 69, "PBEsol": 19}}, "VASP's_error_in_b_in_HSE06_percent": 2}}, "¹⁴N": {"I": "1", "γ/2π_MHz/T": 3.078, "Q_barn": 0.02044, "natural_abundance_percent": 99.632, "tests_on_radicals": {"with s-like spin": {"all_electron_a_in_HSE06_MHz": 127, "VASP's_error_percent": {"HSE06": 2, "r²SCAN": 13, "PBEsol": 5}}, "with pure p spin": {"all_electron_a_in_HSE06_MHz": 26.2, "VASP's_error_percent": {"HSE06": 6, "r²SCAN": 67, "PBEsol": 22}}, "VASP's_error_in_b_in_HSE06_percent": 3}}, "²⁷Al": {"I": "5/2", "γ/2π_MHz/T": 11.103, "Q_barn": 0.1466, "natural_abundance_percent": 100.0, "tests_on_radicals": {"with s-like spin": {"all_electron_a_in_HSE06_MHz": 640, "VASP's_error_percent": {"HSE06": -1, "r²SCAN": -5, "PBEsol": 0}}, "with pure p spin": {"all_electron_a_in_HSE06_MHz": -118, "VASP's_error_percent": {"HSE06": 4, "r²SCAN": 11, "PBEsol": -4}}, "VASP's_error_in_b_in_HSE06_percent": 0}}}, "about_the_shells": "No symmetry was imposed on the runs. The approximate point group has those of the crystal's operations that keep the nearby atoms within 0.07 Å (0.2 Å in a flexible network, if its bonds match), and the main spins and their couplings within 15%, in HSE06 or on a mesh if one was run. Spins and tensors are averaged over it, since the supercell and its k-point often have less symmetry than the defect. Where they split like nuclei by more than that, the group found is too low. A shell is the nuclei of one element that lie about as far from the defect's middle and whose principal values match within about 5% of the largest, by symmetry or by chance. Its values are their mean, and its place, neighbours and axis are those of one of them. Only the defect's own atoms, those with the most spin and the most strongly coupled are given, and none that lies nearly as close to the defect's image in the next cell. The values are for one frozen structure, whose spin can be gathered on fewer atoms than ESR finds. A real centre that hops or tunnels between like distortions shows their average, and one on another of the host's sites may differ.", "approximate_point_group": "C1", "shells": [{"nucleus": "⁴³Ca", "count": 1, "role": "the defect's own", "place_Å": "-0.90 0.57 0.30", "from_the_nearest_atom_with_the_most_spin_Å": 2.22, "neighbours": "4 N at 2.16 to 2.86 Å and 1 O at 2.20 Å", "spin_on_each_atom": {"HSE06": 0.049, "DD-PBE0": 0.049, "r²SCAN": 0.048, "PBEsol": 0.047, "PBEsol on the mesh": 0.047}, "spin_in_its_sphere_in_HSE06": {"s": 0.009, "p": 0.012, "d": 0.033}, "isotropic_a_MHz": {"HSE06": -24.5, "DD-PBE0": -24.1, "r²SCAN": -15.3, "PBEsol": 3.07, "PBEsol on the mesh": 2.77}, "axial_b_MHz": {"HSE06": -7.26, "DD-PBE0": -7.28, "r²SCAN": -7.28, "PBEsol": -7.26, "PBEsol on the mesh": -7.29}, "principal_values_in_HSE06_MHz": [-39.0, -17.3, -17.2], "axis_of_b_in_HSE06": "0.05 0.96 -0.27", "quadrupole_coupling_eQVzz/h_MHz": {"HSE06": -3.43, "DD-PBE0": -3.43, "r²SCAN": -3.06, "PBEsol": -2.59, "PBEsol on the mesh": -2.61}, "η_in_HSE06": 0.52}, {"nucleus": "¹⁷O", "count": 1, "role": "the defect's own", "place_Å": "0.90 -0.57 -0.30", "from_the_nearest_atom_with_the_most_spin_Å": 3.75, "neighbours": "3 Al at 1.87 to 1.89 Å and 1 Ca at 2.20 Å", "spin_on_each_atom": {"HSE06": 0.001, "DD-PBE0": 0.001, "r²SCAN": 0.0, "PBEsol": 0.0, "PBEsol on the mesh": 0.001}, "isotropic_a_MHz": {"HSE06": 0.24, "DD-PBE0": 0.26, "r²SCAN": 0.26, "PBEsol": 0.32, "PBEsol on the mesh": 0.28}, "core's_part_of_a_in_HSE06_MHz": 0.08, "axial_b_MHz": {"HSE06": -0.18, "DD-PBE0": -0.18, "r²SCAN": -0.14, "PBEsol": -0.1, "PBEsol on the mesh": -0.09}, "principal_values_in_HSE06_MHz": [0.55, 0.29, -0.11], "axis_of_b_in_HSE06": "0.74 -0.62 -0.26", "quadrupole_coupling_eQVzz/h_MHz": {"HSE06": 3.17, "DD-PBE0": 3.16, "r²SCAN": 3.13, "PBEsol": 3.02, "PBEsol on the mesh": 3.01}, "η_in_HSE06": 0.02}, {"nucleus": "¹⁴N", "count": 1, "role": "the one with the most spin in HSE06", "place_Å": "-0.94 2.70 -0.32", "neighbours": "3 Al at 1.90 to 1.94 Å and 1 Ca at 2.22 Å", "spin_on_each_atom": {"HSE06": 0.756, "DD-PBE0": 0.753, "r²SCAN": 0.695, "PBEsol": 0.533, "PBEsol on the mesh": 0.536}, "spin_in_its_sphere_in_HSE06": {"s": 0.018, "p": 0.495}, "isotropic_a_MHz": {"HSE06": 23.3, "DD-PBE0": 22.7, "r²SCAN": 42.4, "PBEsol": 14.9, "PBEsol on the mesh": 14.8}, "core's_part_of_a_in_HSE06_MHz": -35.5, "axial_b_MHz": {"HSE06": 35.8, "DD-PBE0": 35.7, "r²SCAN": 33.6, "PBEsol": 24.9, "PBEsol on the mesh": 25.1}, "principal_values_in_HSE06_MHz": [94.8, -12.5, -12.4], "axis_of_b_in_HSE06": "-0.01 0.95 -0.32", "quadrupole_coupling_eQVzz/h_MHz": {"HSE06": 5.25, "DD-PBE0": 5.23, "r²SCAN": 4.73, "PBEsol": 3.31, "PBEsol on the mesh": 3.32}, "η_in_HSE06": 0.03}, {"nucleus": "²⁷Al", "count": 1, "place_Å": "-2.59 3.28 0.45", "from_the_nearest_atom_with_the_most_spin_Å": 1.91, "neighbours": "4 N at 1.86 to 1.91 Å", "spin_on_each_atom": {"HSE06": -0.004, "DD-PBE0": -0.004, "r²SCAN": -0.006, "PBEsol": -0.001, "PBEsol on the mesh": -0.001}, "spin_in_its_sphere_in_HSE06": {"s": -0.003, "p": -0.006, "d": 0.003}, "isotropic_a_MHz": {"HSE06": -28.1, "DD-PBE0": -28.0, "r²SCAN": -26.8, "PBEsol": -19.8, "PBEsol on the mesh": -19.5}, "axial_b_MHz": {"HSE06": 0.88, "DD-PBE0": 0.88, "r²SCAN": 0.58, "PBEsol": 0.45, "PBEsol on the mesh": 0.46}, "principal_values_in_HSE06_MHz": [-29.4, -28.6, -26.3], "axis_of_b_in_HSE06": "0.88 -0.31 -0.36", "quadrupole_coupling_eQVzz/h_MHz": {"HSE06": 6.89, "DD-PBE0": 6.88, "r²SCAN": 6.16, "PBEsol": 5.4, "PBEsol on the mesh": 5.37}, "η_in_HSE06": 0.54}, {"nucleus": "²⁷Al", "count": 1, "place_Å": "0.70 3.29 0.45", "from_the_nearest_atom_with_the_most_spin_Å": 1.9, "neighbours": "4 N at 1.85 to 1.90 Å", "spin_on_each_atom": {"HSE06": -0.004, "DD-PBE0": -0.004, "r²SCAN": -0.006, "PBEsol": -0.002, "PBEsol on the mesh": -0.002}, "spin_in_its_sphere_in_HSE06": {"s": -0.003, "p": -0.006, "d": 0.003}, "isotropic_a_MHz": {"HSE06": -27.9, "DD-PBE0": -27.8, "r²SCAN": -26.4, "PBEsol": -19.0, "PBEsol on the mesh": -19.1}, "axial_b_MHz": {"HSE06": 0.87, "DD-PBE0": 0.87, "r²SCAN": 0.56, "PBEsol": 0.43, "PBEsol on the mesh": 0.45}, "principal_values_in_HSE06_MHz": [-29.2, -28.4, -26.2], "axis_of_b_in_HSE06": "0.89 0.28 0.36", "quadrupole_coupling_eQVzz/h_MHz": {"HSE06": 6.15, "DD-PBE0": 6.14, "r²SCAN": 5.45, "PBEsol": 4.66, "PBEsol on the mesh": 4.65}, "η_in_HSE06": 0.78}, {"nucleus": "²⁷Al", "count": 1, "place_Å": "-0.93 2.36 -2.22", "from_the_nearest_atom_with_the_most_spin_Å": 1.94, "neighbours": "4 N at 1.86 to 1.94 Å", "spin_on_each_atom": {"HSE06": -0.001, "DD-PBE0": -0.001, "r²SCAN": -0.003, "PBEsol": 0.001, "PBEsol on the mesh": 0.001}, "spin_in_its_sphere_in_HSE06": {"s": -0.002, "p": -0.005, "d": 0.003}, "isotropic_a_MHz": {"HSE06": -21.8, "DD-PBE0": -21.7, "r²SCAN": -21.3, "PBEsol": -14.9, "PBEsol on the mesh": -15.3}, "axial_b_MHz": {"HSE06": 1.04, "DD-PBE0": 1.04, "r²SCAN": 0.8, "PBEsol": 0.72, "PBEsol on the mesh": 0.7}, "principal_values_in_HSE06_MHz": [-23.3, -22.4, -19.7], "axis_of_b_in_HSE06": "0.01 0.40 0.91", "quadrupole_coupling_eQVzz/h_MHz": {"HSE06": 9.26, "DD-PBE0": 9.25, "r²SCAN": 8.54, "PBEsol": 7.7, "PBEsol on the mesh": 7.66}, "η_in_HSE06": 0.49}, {"nucleus": "¹⁴N", "count": 1, "place_Å": "-2.50 5.02 -0.19", "from_the_nearest_atom_with_the_most_spin_Å": 2.8, "neighbours": "4 Al at 1.86 to 1.90 Å", "spin_on_each_atom": {"HSE06": 0.061, "DD-PBE0": 0.061, "r²SCAN": 0.069, "PBEsol": 0.074, "PBEsol on the mesh": 0.072}, "spin_in_its_sphere_in_HSE06": {"s": 0.002, "p": 0.046}, "isotropic_a_MHz": {"HSE06": 3.99, "DD-PBE0": 3.88, "r²SCAN": 5.18, "PBEsol": 2.19, "PBEsol on the mesh": 2.26}, "core's_part_of_a_in_HSE06_MHz": -3.34, "axial_b_MHz": {"HSE06": 3.5, "DD-PBE0": 3.52, "r²SCAN": 3.91, "PBEsol": 3.93, "PBEsol on the mesh": 3.78}, "principal_values_in_HSE06_MHz": [11.0, 0.5, 0.48], "axis_of_b_in_HSE06": "-0.56 0.83 0.03", "quadrupole_coupling_eQVzz/h_MHz": {"HSE06": 0.17, "DD-PBE0": 0.18, "r²SCAN": 0.21, "PBEsol": 0.24, "PBEsol on the mesh": 0.19}, "η_in_HSE06": 0.8}, {"nucleus": "¹⁴N", "count": 1, "place_Å": "0.64 5.03 -0.19", "from_the_nearest_atom_with_the_most_spin_Å": 2.81, "neighbours": "4 Al at 1.85 to 1.91 Å", "spin_on_each_atom": {"HSE06": 0.055, "DD-PBE0": 0.055, "r²SCAN": 0.061, "PBEsol": 0.064, "PBEsol on the mesh": 0.062}, "spin_in_its_sphere_in_HSE06": {"s": 0.002, "p": 0.041}, "isotropic_a_MHz": {"HSE06": 3.38, "DD-PBE0": 3.29, "r²SCAN": 4.33, "PBEsol": 1.62, "PBEsol on the mesh": 1.67}, "core's_part_of_a_in_HSE06_MHz": -3.03, "axial_b_MHz": {"HSE06": 3.19, "DD-PBE0": 3.2, "r²SCAN": 3.5, "PBEsol": 3.42, "PBEsol on the mesh": 3.29}, "principal_values_in_HSE06_MHz": [9.75, 0.2, 0.19], "axis_of_b_in_HSE06": "0.56 0.83 0.04", "quadrupole_coupling_eQVzz/h_MHz": {"HSE06": -0.13, "DD-PBE0": -0.13, "r²SCAN": -0.14, "PBEsol": -0.11, "PBEsol on the mesh": -0.12}, "η_in_HSE06": 0.52}], "agreement_between_methods": {"about": "Each is against HSE06. The overlap is 1 − Σ|s − s′|/Σ(|s| + |s′|) over all atoms, and is 1 where their spins are the same. The counts and the mean are over the shells above that have a principal value of 5 MHz or more in HSE06, and the mean is of the changes' sizes, in the principal value whose axis lies nearest to that of HSE06's largest. DD-PBE0 has nearly HSE06's share of exact exchange in this host, so their agreement is little test.", "DD-PBE0": {"overlap_of_the_atoms'_spins": 1.0, "shells_with_the_same_sign_of_a": "7 of 7", "same_strongest_shell": true, "mean_change_in_the_largest_principal_value_percent": 1}, "r²SCAN": {"overlap_of_the_atoms'_spins": 0.94, "shells_with_the_same_sign_of_a": "7 of 7", "same_strongest_shell": true, "mean_change_in_the_largest_principal_value_percent": 13}, "PBEsol": {"overlap_of_the_atoms'_spins": 0.78, "shells_with_the_same_sign_of_a": "6 of 7", "same_strongest_shell": true, "mean_change_in_the_largest_principal_value_percent": 32}}, "host_crystal": {"space_group": "P6_3mc", "primitive_cell_Å": ["3.1071 0.0000 0.0000", "-1.5536 2.6908 0.0000", "0.0000 0.0000 4.9789"], "supercell_matrix": [[-4, 0, 0], [1, -2, 2], [2, 5, 0]], "nearest_image_Å": 12.4}, "run_times": ["a rough start in PBEsol or PBEsol+U, an HSE06 relaxation, and the couplings in HSE06 and then in the three other methods, and in PBEsol on a mesh, in VASP (160 atoms): 2,939 s on 16 vCPUs (AMD EPYC)."]}